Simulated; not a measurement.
{"material": "amorphous Si₅₀P₂₀Ti₁₆B₁₄ oxide", "family": "silicate glasses and oxynitrides", "design": {"base": "Si", "second": "P", "second_percent": 20, "third": "Ti", "third_percent": 16, "fourth": "B", "fourth_percent": 14, "nitrogen": 0}, "nominal_atomic_percent": {"B": 4.62, "O": 67.0, "P": 6.6, "Si": 16.5, "Ti": 5.28}, "method": "One cell of this glass, which learned potentials quenched from the melt and DFT then relaxed. One cell's values scatter about the glass's. Springs kept the hot anions from pairing. So fast a quench leaves more disorder than a real glass has, and the composition may really crystallise or unmix. VASP then calculated the cells in r²SCAN+rVV10 at one k-point, without spin. A cell counts as relaxed if no force is over 0.15 eV/Å. A learned potential proposes how the ions follow a strain or a field, and directions in which it slides are pinned. That can leave one cell's modulus a fifth too high. The moduli are Voigt's averages, an upper bound. Neighbours are counted within 1.32 times the cation's usual distance to its three nearest anions, and their means are over the cations. The mean bond length averages each kind of bond's median. The formation energy is from the elements' crystals and molecules, whose runs had their own cutoff and k-meshes, with no correction. The electrons' responses are plain r²SCAN's. The spectrum is of independent electrons on a finer mesh, with the empty bands raised by HSE06's shift. Tauc's line is fitted where α is 30,000 to 200,000 per cm, and no gap is given where it ends well below the cells' lowest transitions. The index is at 633 nm, from ε∞ in a finite field, with that spectrum's dispersion.", "check_against_measurements": {"summary": "Against measurements on dense films and bulk glasses of oxides and oxynitrides, this method's mean error, and its root-mean-square error in a change, were: density 1% low and 5% (45 cases); Young's modulus 18% low and 21% (29 cases); index 1% high and 3% (34 cases); dielectric constant κ 3% low and 37% (76 cases); Tauc gap 13% low and 23% (31 cases, and 1 with no value). Over amorphous materials of all sorts, they were 1% high and 2% for 50 bond lengths, and 1% high and 13% for 53 coordination numbers. No formation energy or thermal conductivity was compared.", "properties": {"density": {"bar": "met", "least_change_taken_as_resolved": "12%"}, "Young's modulus": {"bar": "missed, with an error in a change of 21% (23% among films), against a bar of 11% and 64% for predicting no change", "least_change_taken_as_resolved": "26%"}, "refractive index": {"bar": "missed, with an error in a change of 4.1% among films, against a bar of 3.5% and 19% for predicting no change", "least_change_taken_as_resolved": "7%"}, "dielectric constant κ": {"bar": "missed, with an error in a change of 37% (45% among films), against a bar of 15% and 90% for predicting no change", "least_change_taken_as_resolved": "57%"}, "Tauc gap": {"bar": "missed, with an error in a change of 23%, against a bar of 9% and 39% for predicting no change", "least_change_taken_as_resolved": "26%"}, "mean bond length": {"bar": "missed, with an error in a change of 2.7% among films, against a bar of 2% and 22% for predicting no change", "least_change_taken_as_resolved": "4%"}, "mean coordination number": {"bar": "missed, with an error in a change of 13% (15% among films), against a bar of 10% and 69% for predicting no change", "least_change_taken_as_resolved": "17%"}}}, "atoms_in_the_cell": {"B": 5, "O": 69, "P": 7, "Si": 17, "Ti": 5}, "density_g_per_cm3": 2.414, "youngs_modulus_gpa": 54.422, "mean_coordination": 3.941, "mean_bond_length_angstrom": 1.607, "formation_energy_ev_per_atom": -2.828, "static_dielectric_constant": 4.925, "refractive_index": 1.579, "tauc_gap_ev": 4.585, "bulk_modulus_gpa": 28.652, "shear_modulus_gpa": 22.993, "electronic_dielectric_constant": 2.445, "hse06_gap_between_levels_at_gamma_ev": 4.445, "failures": [], "structure_from_the_learned_potential": {"cubic_cell_side_angstrom": 11.262, "positions_angstrom": {"B": [[3.869, 9.283, 10.277], [2.457, 3.509, 2.788], [0.466, 7.53, 1.544], [8.883, 0.2, 7.804], [7.236, 0.597, 9.521]], "O": [[3.605, 9.504, 6.916], [3.338, 5.543, 11.108], [7.464, 1.823, 10.076], [6.044, 6.862, 11.226], [10.182, 8.634, 9.127], [8.405, 8.416, 7.23], [8.522, 7.004, 0.665], [4.163, 8.739, 4.078], [6.144, 9.411, 7.285], [2.189, 4.979, 5.768], [7.025, 9.08, 0.474], [9.054, 1.592, 7.608], [2.615, 5.692, 8.149], [8.07, 9.324, 2.735], [6.852, 2.736, 6.754], [2.104, 3.246, 8.006], [1.003, 0.189, 0.89], [1.254, 4.514, 9.956], [4.885, 4.235, 6.73], [0.174, 3.272, 5.219], [4.575, 8.71, 9.252], [9.078, 4.145, 6.973], [0.218, 4.87, 7.784], [1.552, 4.413, 3.307], [11.152, 5.873, 4.761], [0.234, 10.505, 9.927], [10.933, 7.433, 2.647], [4.096, 6.776, 2.271], [8.069, 10.872, 6.641], [9.678, 5.038, 2.785], [0.951, 9.355, 7.879], [1.22, 10.173, 5.151], [3.908, 1.767, 9.283], [8.857, 7.128, 4.149], [2.674, 3.563, 1.468], [4.308, 6.24, 4.811], [1.396, 1.57, 9.915], [3.056, 2.581, 3.616], [8.74, 3.329, 1.006], [10.227, 10.797, 7.746], [5.461, 1.555, 2.916], [4.876, 2.123, 5.46], [9.384, 6.299, 8.373], [11.17, 10.424, 3.013], [6.339, 4.061, 4.62], [7.257, 9.054, 5.135], [3.581, 10.63, 10.24], [3.765, 0.105, 4.307], [6.343, 7.404, 3.413], [9.593, 3.965, 9.533], [8.917, 2.386, 5.077], [0.679, 8.783, 1.022], [10.244, 1.397, 10.82], [9.338, 10.179, 0.698], [10.378, 2.483, 2.898], [2.167, 0.71, 7.517], [1.101, 6.473, 1.003], [4.948, 10.365, 2.179], [10.924, 0.756, 4.864], [4.714, 7.11, 7.214], [7.23, 0.066, 1.481], [10.016, 9.621, 5.096], [5.968, 0.1, 9.453], [0.015, 3.962, 0.915], [3.509, 8.52, 0.051], [7.667, 7.862, 9.674], [2.401, 9.981, 2.54], [5.002, 1.103, 0.4], [8.242, 11.092, 9.011]], "P": [[7.497, 9.477, 6.574], [11.054, 10.492, 4.555], [5.785, 3.382, 5.787], [7.387, 7.583, 11.215], [1.595, 4.647, 8.495], [10.989, 9.854, 8.655], [8.043, 9.986, 1.326]], "Si": [[0.962, 4.646, 4.814], [10.16, 6.357, 3.566], [10.04, 3.741, 1.903], [2.407, 1.805, 8.694], [3.796, 10.086, 3.289], [8.893, 7.765, 8.639], [4.618, 0.618, 10.171], [10.412, 2.258, 4.482], [7.694, 8.158, 3.816], [4.744, 8.618, 7.667], [0.983, 10.136, 1.822], [5.658, 0.484, 1.73], [4.739, 7.258, 3.661], [8.479, 2.696, 6.593], [0.384, 0.654, 10.756], [4.28, 1.632, 4.032], [9.885, 4.785, 8.196]], "Ti": [[1.637, 4.803, 0.519], [4.216, 6.866, 0.475], [8.988, 2.653, 10.63], [3.768, 5.672, 6.448], [2.076, 10.354, 6.755]]}}, "structure_relaxed_by_dft": {"cubic_cell_side_angstrom": 11.289, "positions_angstrom": {"B": [[3.879, 9.306, 10.296], [2.466, 3.504, 2.791], [0.467, 7.545, 1.553], [8.9, 0.197, 7.82], [7.264, 0.604, 9.545]], "O": [[3.61, 9.54, 6.918], [3.357, 5.546, 11.15], [7.499, 1.83, 10.106], [6.064, 6.905, 11.248], [10.206, 8.674, 9.131], [8.419, 8.427, 7.248], [8.538, 7.024, 0.666], [4.16, 8.752, 4.088], [6.159, 9.413, 7.287], [2.192, 4.977, 5.787], [7.067, 9.107, 0.465], [9.055, 1.591, 7.612], [2.611, 5.709, 8.168], [8.07, 9.329, 2.737], [6.867, 2.766, 6.745], [2.108, 3.259, 8.046], [0.992, 0.186, 0.896], [1.258, 4.546, 9.98], [4.888, 4.244, 6.731], [0.175, 3.275, 5.223], [4.583, 8.746, 9.259], [9.107, 4.154, 6.993], [0.223, 4.875, 7.807], [1.566, 4.413, 3.32], [11.186, 5.883, 4.767], [0.225, 10.542, 9.944], [10.957, 7.439, 2.652], [4.103, 6.806, 2.27], [8.084, 10.881, 6.662], [9.714, 5.039, 2.799], [0.961, 9.4, 7.9], [1.222, 10.225, 5.168], [3.912, 1.775, 9.319], [8.876, 7.138, 4.15], [2.671, 3.564, 1.463], [4.308, 6.244, 4.815], [1.399, 1.577, 9.954], [3.07, 2.577, 3.617], [8.761, 3.332, 1.017], [10.258, 10.833, 7.766], [5.482, 1.543, 2.932], [4.89, 2.129, 5.468], [9.423, 6.321, 8.39], [11.209, 10.455, 3.033], [6.326, 4.065, 4.609], [7.292, 9.069, 5.149], [3.598, 10.659, 10.271], [3.773, 0.101, 4.318], [6.348, 7.419, 3.439], [9.63, 3.979, 9.556], [8.94, 2.402, 5.084], [0.675, 8.805, 1.037], [10.265, 1.409, 10.844], [9.374, 10.212, 0.738], [10.409, 2.484, 2.903], [2.163, 0.715, 7.553], [1.107, 6.484, 1.008], [4.958, 10.38, 2.189], [10.929, 0.754, 4.872], [4.7, 7.135, 7.213], [7.245, 0.047, 1.496], [10.051, 9.641, 5.105], [5.987, 0.115, 9.478], [0.019, 3.967, 0.921], [3.513, 8.526, 0.034], [7.702, 7.878, 9.7], [2.406, 10.003, 2.547], [5.019, 1.091, 0.409], [8.264, 11.113, 9.033]], "P": [[7.515, 9.488, 6.589], [11.082, 10.522, 4.571], [5.788, 3.394, 5.786], [7.411, 7.61, 11.237], [1.599, 4.661, 8.52], [11.021, 9.892, 8.67], [8.069, 10.008, 1.34]], "Si": [[0.967, 4.651, 4.822], [10.185, 6.367, 3.576], [10.065, 3.743, 1.909], [2.409, 1.815, 8.732], [3.801, 10.105, 3.299], [8.923, 7.786, 8.656], [4.634, 0.621, 10.2], [10.435, 2.261, 4.49], [7.707, 8.169, 3.827], [4.747, 8.645, 7.674], [0.984, 10.162, 1.832], [5.674, 0.473, 1.74], [4.74, 7.274, 3.67], [8.496, 2.708, 6.601], [0.377, 0.659, 10.787], [4.293, 1.629, 4.04], [9.914, 4.799, 8.217]], "Ti": [[1.636, 4.818, 0.522], [4.232, 6.882, 0.473], [9.013, 2.672, 10.66], [3.77, 5.685, 6.455], [2.08, 10.395, 6.772]]}}, "run_times": ["melt and quench on the learned potential PET-MAD-S 1.6 (with VASP's single points, to correct its pressure), 6 runs (97 to 103 atoms): 5,817 to 14,635 s each on 4 vCPUs (AMD EPYC).", "r²SCAN+rVV10 relaxation in VASP, 6 runs (97 to 103 atoms): 268 to 4,377 s each on 16 vCPUs (AMD EPYC, Intel Xeon).", "r²SCAN response to a field in VASP, 4 runs (97 to 103 atoms): 906 to 2,804 s each on 16 vCPUs (AMD EPYC, Intel Xeon).", "r²SCAN response to a field in VASP (again, by damped steps, as the Born charges had missed their sum rule), 2 runs (103 atoms): 2,741 to 3,158 s each on 16 vCPUs (AMD EPYC).", "r²SCAN+rVV10 force constants in VASP, 4 runs (97 to 103 atoms): 552 to 4,215 s each on 16 vCPUs (AMD EPYC, Intel Xeon).", "r²SCAN+rVV10 elastic constants in VASP, 6 runs (97 to 103 atoms): 818 to 1,370 s each on 16 vCPUs (AMD EPYC, Intel Xeon).", "HSE06 levels in VASP, 4 runs (97 to 103 atoms): 169 to 237 s each on 16 vCPUs (AMD EPYC, Intel Xeon).", "r²SCAN optical spectrum in VASP, 4 runs (97 to 103 atoms): 699 to 851 s each on 16 vCPUs (AMD EPYC)."]}